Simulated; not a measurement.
{"formula": "Lu5Ru2O12", "space_group": "C2/m", "property": "surface energy and band edges", "of": {"face": "(1 1 -2)", "termination": "O, with RuO4 at 0.51 Å beneath it as cut"}, "method": {"name": "r²SCAN on a slab, with HSE06 for the band edges that are marked so", "program": "dft", "known_error": "Magnets with a gap are untested, and on ten faces of other crystals ionisation energies were on average 0.8 eV too low in r²SCAN and 0.4 eV off in HSE06, and up to 1.7 and 1.1 too low."}, "notes": ["Those differ slightly, which adds to the error of any difference between the runs, and can by itself fail a check.", "The slab was started in the crystal's magnetic order, and no other was tried at the face.", "The band edges are the crystal's own, and leave out the face's states in the gap.", "The moments are sizes, for each element's outermost atoms, however deep those lie. Each is within a sphere whose radius is about 0.4 of its atom's shortest bond, so a change in that bond at the face changes the value by that alone.", "The cut breaks 13.0 Lu–O (2.14 to 2.41 Å) and 2.6 Ru–O (2.03 Å) bonds per nm², for the two new faces together.", "The slab's atoms weren't shaken in DFT, so any distortion that orders the orbitals at the face may have been missed. In our tests with a U on six faces whose ions have a choice of orbitals, shaking lowered two surface energies, by 12 and 23%.", "The slab is bare and stoichiometric. A learned potential (PET-OMat) chose its cut and starting positions, from which r²SCAN relaxed it, with its middle held. A reconstruction may have been missed.", "The remaining notes are on the crystal's structure and ground state.", "r²SCAN can choose the wrong magnetic order, or give one to a crystal that really has none."], "caution": "The crystal's structure or ground state is in some doubt; see the notes after the results.", "values": {"surface_energy_J_per_m2": 1.08, "ionisation_energy_eV": 5.26, "electron_affinity_eV": 4.87, "ionisation_energy_hse06_eV": 6.1, "electron_affinity_hse06_eV": 4.69, "gap_at_face_eV": 0.18, "filled_surface_states_above_valence_top_eV": 0.2, "tensile_surface_stress_averaged_over_directions_N_per_m": 2.1, "outer_atoms_move_out_from_slab_middle_A": {"O": 0.0}, "moment_within_spheres_of_topmost_atoms_μB": {"Ru": 0.9}, "their_moment_within_spheres_in_the_crystal_μB": {"Ru": 0.8}}, "structure": {"cell": {"a": 12.175, "b": 5.56, "c": 7.276, "beta": 107.69}, "sites": [["Lu", "2a", 0, 0, 0], ["Lu", "4i", 0.3015, 0, 0.1411], ["Lu", "4i", 0.3128, 0, 0.6732], ["Ru", "4h", 0, 0.2207, 0.5], ["O", "4i", 0.0018, 0, 0.2952], ["O", "4i", 0.4988, 0, 0.3203], ["O", "8j", 0.1524, 0.252, 0.072], ["O", "8j", 0.1669, 0.2515, 0.5865]], "relaxed_in": "r²SCAN", "starting_structure": "a guess, made by putting other elements into another crystal's structure, and relaxing or resizing it with learned potentials", "slab": {"atoms": 114, "thickness_A": 18.3, "surface_cell": {"a": 6.69, "b": 11.52, "gamma": 90.3}}}, "ground_state": {"method": "r²SCAN", "program": "dft", "energy_above_hull_meV_per_atom": 0, "magnetic_order": "antiferromagnetic"}, "notes_on_the_results": {"notes": ["The band edges in HSE06 rest on its gap for the crystal, of 1.40 eV. For the crystal, HSE06 was started in more than one way, since it can stay in whichever state of an open shell it begins with. The run that is given began from a filling of the orbitals that a search in PBEsol+U had found, with a U on the d or f orbitals in its semilocal first stage alone. It ends 5.2 meV per atom below the state that HSE06 reaches from r²SCAN's moments alone, on the same structure. Its moments differ in size from r²SCAN's: 1.40 μB on the Ru atom or atoms that change most, against 0.80.", "In HSE06 the crystal and the slab may have their open shells in different states, so its band edges are less sure. Unlike the crystal's, the slab's run in HSE06 was started only from its moments.", "The remaining notes are on the crystal's structure and ground state.", "Without a U, the gap in r²SCAN of a compound with moments on an open d shell can be several times too narrow.", "The ground state leaves out spin–orbit coupling, which is strong on Ru, and can change or remove the moments, and with them the order and any gap."]}, "run_times": {"this_property": ["The learned potential PET-OMat, first guess at the structure, which DFT may not use (38 atoms): 8 s on 4 vCPUs (AMD EPYC).", "The learned potential PET-OMat, screening and relaxations of candidate slabs, 5 runs: from 8 s (at most 96 atoms) to 9.0 min (at most 165 atoms, 8 faces) on 16 vCPUs (AMD EPYC), summing to 16 min.", "r²SCAN relaxation in a fixed cell, 9 runs (spin-polarised, cell with vacuum): from 3.5 min (76 atoms, 24 k-points, 2 steps) to 14 min (114 atoms, 24 k-points, 5 steps) on 16 vCPUs, summing to 60 min.", "r²SCAN relaxation in a fixed cell, 2 runs (spin-polarised, cell with vacuum): 11 min (114 atoms, 24 k-points, 7 steps) and 14 min (190 atoms, 15 k-points, 6 steps) on 32 vCPUs (AMD EPYC).", "r²SCAN single point, 14 runs (spin-polarised): from 37 s (38 atoms, 90 k-points) to 17 min (114 atoms, 54 k-points, cell with vacuum) on 16 vCPUs (AMD EPYC), summing to 80 min.", "r²SCAN single point, 3 runs (spin-polarised, cell with vacuum): from 6.8 min (114 atoms, 54 k-points) to 27 min (190 atoms, 35 k-points) on 32 vCPUs, summing to 49 min.", "r²SCAN single point with band energies, 3 runs (spin-polarised): from 16 s (38 atoms, 18 k-points, bands at 1 k-point) to 13 min (114 atoms, 15 k-points, bands at 17 k-points, cell with vacuum) on 16 vCPUs, summing to 14 min.", "HSE06 single point with band energies (38 atoms, 18 k-points, bands at 4 k-points, spin-polarised): 95 s on 32 vCPUs (AMD EPYC).", "PBEsol+U single point (38 atoms, 8 k-points, spin-polarised): 53 s on 4 vCPUs (Intel Xeon).", "PBEsol+U single point, 3 runs (38 atoms, 8 k-points, spin-polarised): 20 to 47 s each on 16 vCPUs (Intel Xeon), summing to 99 s.", "PBEsol+U search for the lowest filling of the orbitals (38 atoms, 8 k-points, spin-polarised, light settings): 8.7 min on 4 vCPUs (Intel Xeon).", "HSE06 single point with band energies (38 atoms, 18 k-points, bands at 4 k-points, spin-polarised): 10 min on 32 vCPUs (Intel Xeon).", "HSE06 single point (76 atoms, 6 k-points, spin-polarised, cell with vacuum): 19 min on 16 vCPUs (AMD EPYC).", "HSE06 single point (76 atoms, 6 k-points, spin-polarised, cell with vacuum): 14 min on 32 vCPUs (AMD EPYC).", "HSE06 single point, with its SCF unconverged (76 atoms, 6 k-points, spin-polarised, cell with vacuum): 17 min on 32 vCPUs (AMD EPYC).", "HSE06 single point (76 atoms, 6 k-points, spin-polarised, cell with vacuum): 7.1 h on 32 vCPUs (AMD EPYC).", "Together these used 341 vCPU-hours.", "These runs were for 4 cuts of its faces together."]}}